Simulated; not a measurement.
{"formula": "Bi4InSe7", "space_group": "P-3m1", "property": "phonon-limited electrical resistivity", "method": {"name": "Harmonic phonons and their coupling to the electrons by linear response in PBEsol, with spin–orbit coupling, and then the Boltzmann equation, whose result our own script scales to the converged plasma energy", "program": "dft", "known_error": "In our tests on 16 heavy metals it gave 0.6 to 1.3 times the measured resistivities, and typically 0.85 times."}, "notes": ["The mesh of phonons stands for a supercell 17 Å wide. The electrons' smearing of 0.4 eV, with which the phonons were calculated, can hide a weak charge-density wave. For the sums over the Fermi surface, the phonons and their coupling were interpolated onto a much denser mesh.", "The resistivity that is given without an axis is the inverse of the conductivity's mean over directions, the mean free path is a mean too, and the plasma energy a root mean square.", "In our tests on 19 superconductors, which were without spin–orbit coupling, λ in PBEsol missed the value inferred from experiment by a factor of 1.4 on average.", "It's in PBEsol since we don't run r²SCAN's linear response with spin–orbit coupling."], "caution": "Some of these results are doubtful; see the notes after them.", "structure": {"cell": {"a": 4.148, "c": 22.835}, "sites": [["Bi", "2d", "1/3", "2/3", 0.1587], ["Bi", "2d", "1/3", "2/3", 0.4155], ["In", "1a", 0, 0, 0], ["Se", "1b", 0, 0, 0.5], ["Se", "2c", 0, 0, 0.2257], ["Se", "2d", "1/3", "2/3", 0.6525], ["Se", "2d", "1/3", "2/3", 0.929]], "relaxed_in": "r²SCAN+rVV10", "starting_structure": "a calculated one from the Alexandria database"}, "values": {"resistivity_300K_microohm_cm": 820, "resistivity_by_axis_300K_microohm_cm": {"a": 650, "c": 1700}, "resistivity_rise_300K_percent_per_K": 0.34, "resistivity_77K_microohm_cm": 190, "resistivity_of_8nm_wire_along_best_of_three_axes_300K_microohm_cm": 710, "current_weighted_mean_free_path_300K_nm": 1.0, "drude_lifetime_300K_fs": 1.6, "electronic_thermal_conductivity_by_wiedemann_franz_300K_W_per_m_K": 0.9, "plasma_energy_eV": 1.9, "plasma_energy_by_axis_eV": {"a": 2.1, "c": 1.4}, "root_mean_square_fermi_speed_1e6_m_per_s": 0.23, "states_of_both_spins_at_fermi_level_per_eV_per_atom": 0.73, "electron_phonon_coupling_lambda": 3.18, "transport_electron_phonon_coupling": 3.06, "phonon_energy_below_which_half_of_the_transport_coupling_lies_meV": 6.9, "phonon_energy_below_which_half_of_the_resistivity_at_77K_lies_meV": 6.7}, "ground_state": {"method": "r²SCAN+rVV10", "program": "dft", "energy_above_hull_meV_per_atom": 39, "magnetic_order": "none"}, "notes_on_the_results": {"notes": ["A separate calculation in r²SCAN, without spin–orbit coupling, found an imaginary harmonic phonon, of 7.1i meV. So the crystal may distort, or its softest phonons may depend much on the method or the meshes, and these values may be well off.", "The values aren't for the structure given, but for the one to which it relaxes again in PBEsol without dispersion forces or spin–orbit coupling, where its volume is 2.9% smaller, its cell's proportions change by 2% and its atoms move by up to 0.11 Å.", "The density of states is averaged over much less than 0.1 eV, and a mean over that range differs from it.", "In μΩ cm, the resistivity is 1207 times the transport coupling, λ_tr, over the square of the plasma energy in eV, times 0.99 for how fully 300 K excites the phonons, and times 0.82 for the rest: the current favours the states that scatter least, and the bands change within kT of the Fermi level. The rise with temperature and the value at 77 K are by Ziman's formula, which at 77 K lay 10 to 80% above the full Boltzmann equation in our tests.", "The mean free path is so short that a real crystal's resistivity would begin to saturate, below the value given. The wire is a square one along a, the best of three directions at right angles, whose walls scatter every electron diffusely. Wires in other directions may differ: in our two tests on cubic metals, they gave up to 7% more in NiAl, and about twice as much in ReO₃.", "The mean free path isn't scaled to the converged plasma energy, and its convergence with the mesh for the Fermi surface wasn't checked. With an eighth of the points on the mesh for the Fermi surface, the resistivity comes out 3% higher, and changes by up to 3% along single directions, and the wire's differs by 3%. The full mesh's density of states is within 3% of the converged one. There were 2 runs, in which the phonons' mesh, the k-points and the Fermi surface's mesh stood for supercells of the following widths. At 12, 37 and 99 Å, the softest phonons depended much on their interpolation, and λ was 3.21. The run at 17, 33 and 99 Å gave this result. Since another run had very soft or imaginary phonons, the crystal may be nearly unstable, and the result is rougher than usual. At q = (0, 0, 0.5) and q = (0.5, 0, 0.5) in the reciprocal axes of the cell that is given, where a distortion would double the primitive cell, the phonons are merely interpolated, so an instability there could be missed. Correcting the interpolated phonons on a finer mesh of k-points moves λ by an estimated 28%, so it is rougher than usual.", "Its λ is over 1.3, and one so large is often overstated. In our test, three compounds with one got about two to three times the λ that measurements give. The resistivity rises with λ. The Fermi level lies on a narrow peak, where the density of states is 107% above its mean over about 0.2 eV either way. The smeared phonons don't feel that peak, and scattering would wash it out, so λ may be too high."]}, "run_times": {"this_property": ["PBEsol single point (12 atoms, 36 k-points): 11 s on 4 vCPUs (Intel Xeon).", "PBEsol relaxation, 2 runs (12 atoms): 8 s (288 k-points, 5 steps) and 18 s (144 k-points, 7 steps) on 16 vCPUs.", "PBEsol+SOC DFPT electron–phonon coupling with its ground state, Boltzmann resistivity and Eliashberg equations, 2 runs (12 atoms): 96 min (128 k-points, 16-point q-mesh, 3,456-point fine k- and q-mesh) and 4.3 h (243 k-points, 9-point q-mesh, 4,608-point fine k- and q-mesh) on 60 vCPUs (Intel Xeon).", "Together these used 355 vCPU-hours."]}}